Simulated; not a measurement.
{"formula": "NaB3SeO7", "space_group": "P2_1/c", "property": "Bader charges", "method": {"name": "r²SCAN, with Bader's analysis of the density", "program": "our DFT code", "known_error": "In our tests on over 100 crystals, our DFT code's and VASP's mean charges of an element differed by 0.01 e in the median, and by about 0.3 e at most, in perchlorates, where our DFT code's match a calculation with all the electrons."}, "notes": ["Sites are numbered by element in the order of the structure's list, and are given only where an element's atoms differ by 0.05 e or more.", "A Bader charge is not an oxidation state: in a salt it's usually smaller, and in an alloy it also counts how the atoms share the space.", "Our own script averages the atoms' charges, and gives any maximum of the density on a bond between two like atoms of a non-metal or metalloid to those atoms.", "The remaining notes are on the crystal's structure and ground state.", "The gap in r²SCAN is typically 20 to 30% too narrow, by our tests."], "values": {"mean_charges_e": {"Na": 0.91, "B": 2.43, "Se": 2.06, "O": -1.47}, "charges_of_unlike_sites_e": {"O1": -1.31, "O2": -1.64, "O3": -1.64, "O4": -1.63, "O5": -1.63, "O6": -1.12, "O7": -1.3}, "mean_basin_volumes_Å3": {"Na": 8.8, "B": 1.5, "Se": 17.1, "O": 16.6}}, "structure": {"cell": {"a": 4.492, "b": 15.889, "c": 8.665, "beta": 98.53}, "sites": [["Na", "4e", 0.1714, 0.1082, 0.4557], ["B", "4e", 0.0122, 0.2392, 0.7254], ["B", "4e", 0.0134, 0.1817, 0.98], ["B", "4e", 0.174, 0.5947, 0.7498], ["Se", "4e", 0.343, 0.5111, 0.2819], ["O", "4e", 0.0255, 0.5172, 0.7989], ["O", "4e", 0.0578, 0.1911, 0.1393], ["O", "4e", 0.0811, 0.2477, 0.8862], ["O", "4e", 0.0903, 0.6076, 0.5819], ["O", "4e", 0.101, 0.6669, 0.8406], ["O", "4e", 0.3856, 0.5859, 0.1584], ["O", "4e", 0.5001, 0.58, 0.793]], "relaxed_in": "r²SCAN", "starting_structure": "a calculated one from the Materials Project"}, "ground_state": {"method": "r²SCAN", "program": "our DFT code", "energy_above_hull_meV_per_atom": 0, "magnetic_order": "none"}, "notes_on_the_results": {"notes": ["The basins leave out 4% of the cell, where the density is under 0.001 electrons per bohr³."]}, "run_times": {"this_property": ["Our DFT code, r²SCAN single point with Bader charges (48 atoms, 72 k-points): 41 s on 16 vCPUs (AMD EPYC)."]}}